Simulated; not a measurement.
{"formula": "Fe5Rh", "space_group": "Cmmm", "property": "relaxed structure and formation energy", "method": {"name": "r²SCAN", "program": "dft", "known_error": "On magnetic metals in our tests, it missed measured formation enthalpies by 0.08 eV per atom and volumes by 2% on average. Its competing phases and elements may have used any of our builds. Put on one zero, their energies agreed within 0.13 meV per atom in nine of ten, but about one magnetic run in fifty ended in another state."}, "notes": ["A learned potential took the relaxation's first steps, and DFT finished it. No distortion of lower symmetry was looked for, except any that an order of spins or orbitals brings, so the crystal may be unstable against one.", "The hull is built from a list of measured and predicted phases of these elements, in the same method. Most of those were relaxed by a learned potential and then loosely by DFT, which in a few left the potential's cell as it was.", "In our tests the cohesive energies of 22 transition metals missed by 0.4 eV per atom on average, and a compound carries its elements' errors in proportion.", "The states at the Fermi level are averaged over about 0.1 eV.", "A label such as Fe1 counts that element's sites, in the structure's order.", "The formation energy is relative to ferromagnetic bcc Fe and fcc Rh.", "r²SCAN puts the magnetic metals Cr, Fe and Co too low in energy beside many of their compounds, so one that has been made can seem unstable, most of all where that element is among its competing phases. In our tests, the formation energies of CoSb, Co₂P, Zr₂Co, HfCo₂, FeGe, FeSi and Cr₃Si lay about 0.1 to 0.2 eV per atom above measured ones, but those of Pt's alloys with Cr or Fe (CrPt₃, FePt, FePt₃ and Fe₃Pt) lay about as far below.", "The calculation leaves out spin–orbit coupling, which is strong on Rh, and can change or remove the moments, and with them the order and any gap.", "r²SCAN can give a metal moments that are too large, or that the real one lacks, and can choose the wrong order."], "structure": {"cell": {"a": 4.111, "b": 8.788, "c": 4.087}, "sites": [["Fe", "2a", 0, 0, 0], ["Fe", "4i", 0, 0.3297, 0], ["Fe", "4j", 0, 0.1667, 0.5], ["Rh", "2c", 0.5, 0, 0.5]], "relaxed_in": "r²SCAN", "before_relaxation": {"source": "a calculated one from the Alexandria database", "space_group": "Cmmm", "cell": {"a": 4.113, "b": 8.795, "c": 4.109}, "sites": [["Fe", "2a", 0, 0, 0], ["Fe", "4i", 0, 0.3293, 0], ["Fe", "4j", 0, 0.1685, 0.5], ["Rh", "2c", 0.5, 0, 0.5]]}}, "values": {"formation_energy_eV_per_atom": -0.101, "energy_above_hull_meV_per_atom": 8, "cohesive_energy_eV_per_atom": 4.9, "band_gap_eV": 0.0, "states_at_fermi_level_per_eV_per_atom": 0.48, "unenhanced_sommerfeld_coefficient_mJ_per_K2_per_mol_of_atoms": 1.13, "density_g_per_cm3": 8.59, "volume_Å3_per_atom": 12.3, "magnetic_order": "ferromagnetic", "kind_of_order_is_decided_in_this_method": true, "net_moment_μB_per_formula_unit": 14.8, "dimensions_of_bonding": 3, "is_polar": false, "nearest_neighbours_Å": {"Fe–Fe": 2.49, "Fe–Rh": 2.52}, "neighbours": {"Fe1": "10 Fe (4 at 2.51, 4 at 2.54 and 2 at 2.90 Å) and 4 Rh at 2.90 Å", "Fe2": "11 Fe (6 at 2.49 to 2.54 and 5 at 2.90 Å) and 2 Rh at 2.53 Å", "Fe3": "11 Fe (6 at 2.50 to 2.52 and 5 at 2.90 to 2.93 Å) and 3 Rh (2 at 2.52 and 1 at 2.93 Å)", "Rh": "14 Fe (8 at 2.52 to 2.53 and 6 at 2.90 to 2.93 Å)"}, "lowest_mixture_of_other_formulas": [{"formula": "Fe3Rh", "space_group": "P4/mmm", "share_of_atoms": 0.667, "formation_energy_eV_per_atom": -0.165, "structure_is_from": "Alexandria"}, {"formula": "Fe", "share_of_atoms": 0.333}], "energy_above_that_mixture_meV_per_atom": 8}, "notes_on_the_results": {"notes": ["Another structure of this formula, one from Alexandria in space group C2/m, lies 8 meV per atom below the crystal. That structure has a formation energy of −0.109 eV per atom and 12.3 Å³ per atom, and is listed with 6 atoms in its primitive cell. On its own mesh of k-points, that structure's gap is zero in r²SCAN."]}, "run_times": {"relaxation_and_ground_state": ["The learned potential PET-OMat, first guess at the structure, which DFT may not use (6 atoms): 9 s on 4 vCPUs (Intel Xeon).", "r²SCAN single point, 21 runs: from 11 s (6 atoms, 480 k-points, spin-polarised, light settings) to 55 s (6 atoms, 1,152 k-points, spin-polarised) on 4 vCPUs (Intel Xeon), summing to 8.2 min.", "r²SCAN single point, 14 runs (12 atoms, spin-polarised): from 7 s (256 k-points, light settings) to 32 s (640 k-points) on 16 vCPUs, summing to 4.5 min.", "r²SCAN relaxation, 7 runs (spin-polarised): from 13 s (6 atoms, 640 k-points, 5 steps) to 66 s (12 atoms, 280 k-points, 7 steps) on 16 vCPUs, summing to 4.0 min.", "r²SCAN single point (6 atoms, 432 k-points, spin-polarised, light settings): 35 s on 4 vCPUs (Intel Xeon).", "r²SCAN single point with band energies (6 atoms, 1,152 k-points, bands at 456 k-points, spin-polarised): 40 s on 16 vCPUs (Intel Xeon).", "Together these used 3.0 vCPU-hours."]}}